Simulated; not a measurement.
{"material": "amorphous SiO₂/largely crystalline HfO₂ with an oxide layer of Al, at 10.9×10¹⁴ cations/cm²", "family": "thinner and thicker dipole layers between amorphous silica and largely crystalline hafnia", "design": {"dopant": "Al", "codopant": null, "share": 50, "cations": 12}, "added_cations_1e14_per_cm2": {"Al": 10.88}, "method": "Learned potentials made this structure. NEP89 quenched the two films, and PET-MAD relaxed them, and then, with every mass set to 25 u, melted the middle of the stack at 5000 K, held it at 3200 K for 4.5 ps, cooled it to 1400 K in 9 ps and then to 100 K, and relaxed it. r²SCAN at 500 eV (PAW, Γ point, dipole correction) then relaxed it for up to 12 steps, towards 0.12 eV/Å. Atoms tagged 0 stayed where the potentials put them, and those tagged 2 moved as one body. The undoped stacks' and crystalline oxides' values were calculated beforehand in the DFT code, with the same PAW files. A threshold shift is the vacuum step of a blank, which is the same stack with a layer of HfO₂, less this stack's. The blank's layer has as many cations as this one. What HSE06 adds to the blank is taken from a blank with eight. No cell was tested for whether bonds still join the silica to the hafnia.", "check_against_measurements": "At this dose the method failed its check. With La, Al and Y, mean shifts from the blank were 0.37 V off, where predicting no shift gives 0.29, though the three came out in the measured order. From the stack with no layer, which wasn't the check's zero, they were 0.20 V off. The measured values were interpolated or scaled from other doses, and the other elements and quantities are unchecked at this one. Measured with Al alone, in other stacks: +40 mV for each 10¹⁴/cm² (Suarez-Segovia et al., IEEE Electron Device Letters), and +0.12 V for 0.56 nm of its oxide (Zheng et al., IEEE Transactions on Electron Devices, 2022).", "limits": "There is no silicon channel, gate metal or fixed charge, and the layer was put at the interface by hand. The potentials have no explicit long-range electrostatics. PET-MAD's energies favour large dipoles more than r²SCAN's do, so it probably exaggerates differences between layers. The slab's free faces can set its gap. The melt's height is fixed by an assumed volume for each oxide, which the added thickness mostly repeats.", "note": "This is one small glass. Its step scatters from glass to glass by 0.6 to 1.2 V, depending on the layer, so only the mean of many is a prediction. A state's shares are as the DFT code divides it among the atoms, and another division would give other shares.", "zero_of_the_shifts": "The blank only adds HfO₂ to HfO₂, which should shift nothing, yet its vacuum step lies 0.41 ± 0.05 V from that of the stack with no layer, for an unknown cause. So the zero of these shifts is unsure by about that much, and those from the blank were mostly more negative than the measured ones.", "threshold_shift_of_all_cells_V": {"mean": 0.295, "standard_error": 0.088, "cells": 125, "mean_from_the_stack_with_no_layer": 0.718}, "r2SCAN": {"vacuum_step_hafnia_less_silica_eV": -1.612, "slab_gap_eV": 4.388, "highest_filled_state_shares": {"Si": 0.02, "O": 0.95, "Hf": 0.01, "Al": 0.02}, "lowest_empty_state_shares": {"Si": 0.0, "O": 0.39, "Hf": 0.61, "Al": 0.0}, "threshold_shift_V": 0.159, "largest_force_left_eV_per_angstrom": 0.07, "dopants": {"Al": {"effective_coordination_number": 4.14, "oxygen_bond_angstrom": 1.796, "share_of_its_oxygens_on_Si": 0.36, "share_of_its_oxygens_on_Hf": 0.64}}, "Si_O_Si_bridges": 41, "oxygens_on_one_Si": 14, "O_O_bonds": 0}, "structure_from_the_learned_potentials": {"cell_angstrom": [10.5, 10.5, 30.0], "elements": "Si O Si O O O O O O Si O O Si O O O Si O O O Si O O O Si O O O O O Si O Si Si Si Si Si Si O O O O O Si Si O O O Si O O Si O Si Si O O Si O Si O O O O Si O O O O O Si O O O O Hf O O O O Hf O O Hf O Hf Hf O O O O O Hf O Hf O Hf O Hf Hf Hf O Hf O Hf O Hf O Hf O O Hf O O Hf O Hf O O O O O O Hf Hf Hf Hf O O O O Hf O O O O O O O O O Hf O O O Al O Al Al O Al Al O Al Al O O Al O O Al O O O O O Al O Al O Al O O O", "tags": "110101100111101110000000111110101111000111001001001010011001101110010001122221121222121211112112111212122211222112112211121112211222222211112212111111111111111111111111111111", "positions_angstrom": [[0.887, 1.546, 16.419], [9.942, 3.456, 11.938], [9.562, 9.841, 6.78], [6.535, 6.775, 15.274], [8.583, 8.67, 6.172], [4.936, 0.732, 15.833], [2.505, 1.307, 15.978], [3.155, 3.699, 8.335], [9.185, 4.072, 6.075], [2.699, 6.622, 11.039], [3.251, 9.863, 10.792], [1.862, 3.404, 12.775], [6.373, 7.692, 9.752], [2.905, 9.26, 8.068], [4.872, 8.224, 9.415], [5.763, 3.579, 10.103], [3.371, 8.828, 9.516], [1.441, 1.63, 7.771], [7.373, 2.01, 6.255], [2.531, 6.176, 7.785], [7.741, 3.559, 6.706], [5.068, 5.57, 8.065], [2.299, 7.861, 5.844], [6.284, 1.317, 8.526], [2.789, 9.166, 12.209], [1.342, 2.838, 10.113], [1.09, 8.91, 12.237], [4.737, 4.699, 12.322], [3.1, 10.093, 13.465], [8.574, 0.166, 7.797], [6.75, 8.284, 14.437], [7.752, 3.458, 8.362], [5.168, 7.545, 15.999], [6.879, 2.595, 9.435], [5.967, 4.757, 11.266], [8.33, 2.982, 12.003], [7.122, 0.737, 7.27], [2.515, 6.272, 6.167], [0.587, 4.054, 7.791], [2.274, 7.708, 9.915], [7.37, 4.314, 12.023], [3.558, 5.541, 10.198], [2.121, 0.061, 5.867], [1.067, 1.28, 6.202], [8.278, 8.515, 11.764], [4.037, 5.784, 5.69], [10.129, 0.573, 5.867], [0.67, 1.084, 12.106], [3.575, 5.255, 8.619], [0.416, 9.106, 7.292], [6.285, 6.228, 10.511], [7.108, 8.424, 6.871], [4.236, 2.29, 13.966], [5.492, 5.781, 6.504], [1.964, 9.177, 6.742], [10.396, 9.891, 14.235], [7.495, 7.967, 13.099], [1.657, 3.068, 8.507], [7.347, 8.009, 8.43], [0.884, 2.684, 11.676], [7.055, 8.754, 10.765], [6.373, 9.893, 6.712], [3.375, 7.622, 12.195], [1.395, 5.969, 11.636], [0.026, 10.202, 12.666], [0.985, 2.749, 5.493], [1.237, 5.369, 5.619], [7.888, 2.161, 10.643], [6.233, 7.219, 6.238], [6.572, 4.59, 6.178], [0.334, 4.105, 6.19], [9.093, 9.905, 11.98], [0.882, 4.919, 19.377], [2.353, 8.226, 22.687], [0.59, 3.292, 24.502], [4.102, 7.112, 22.973], [5.848, 5.706, 22.488], [0.55, 2.489, 17.734], [2.947, 1.496, 18.599], [7.606, 0.486, 24.439], [4.355, 8.281, 18.995], [4.098, 3.296, 24.5], [0.597, 0.483, 24.445], [4.096, 1.861, 22.975], [9.3, 6.789, 18.656], [0.602, 7.109, 22.98], [5.801, 0.327, 20.359], [7.594, 3.295, 24.498], [8.243, 9.474, 17.743], [6.442, 8.974, 19.823], [1.182, 9.759, 19.493], [7.608, 6.534, 20.625], [9.345, 4.445, 24.075], [5.771, 8.44, 17.241], [5.702, 5.514, 20.411], [2.341, 0.449, 22.49], [9.196, 1.97, 19.776], [3.757, 4.612, 20.227], [7.438, 7.775, 18.569], [2.344, 4.444, 24.075], [2.257, 0.574, 20.334], [5.846, 2.977, 22.68], [2.297, 6.095, 20.303], [4.095, 5.736, 24.441], [0.592, 1.859, 22.973], [4.108, 8.544, 24.502], [9.585, 9.396, 15.977], [0.556, 6.893, 20.937], [5.847, 4.446, 24.069], [7.602, 8.545, 24.5], [5.853, 8.229, 22.678], [9.52, 5.69, 20.335], [6.104, 3.781, 19.466], [9.345, 5.705, 22.494], [4.156, 3.082, 19.022], [0.575, 1.732, 20.741], [9.355, 9.697, 24.071], [9.356, 8.227, 22.686], [7.567, 1.408, 20.793], [7.906, 1.954, 18.164], [8.847, 7.121, 16.079], [0.607, 8.542, 24.507], [8.88, 4.293, 14.907], [7.039, 0.467, 16.785], [0.469, 4.514, 14.389], [7.598, 1.861, 22.969], [5.855, 9.694, 24.07], [8.969, 3.835, 19.958], [5.484, 0.622, 18.351], [5.85, 0.452, 22.488], [7.593, 5.738, 24.447], [7.602, 7.112, 22.974], [4.099, 0.486, 24.443], [2.343, 2.973, 22.69], [9.351, 0.452, 22.483], [2.338, 5.701, 22.492], [4.176, 7.017, 20.831], [3.288, 9.459, 17.557], [7.481, 4.937, 17.241], [0.552, 8.113, 16.911], [0.596, 5.734, 24.452], [2.354, 9.694, 24.075], [5.688, 6.62, 18.794], [9.344, 2.979, 22.682], [2.452, 4.746, 14.748], [3.565, 0.808, 14.574], [4.834, 4.365, 15.1], [8.704, 2.401, 14.985], [6.897, 3.429, 17.826], [3.979, 9.764, 20.304], [1.157, 4.128, 17.835], [0.253, 7.056, 12.328], [8.28, 2.076, 13.316], [3.659, 3.951, 13.524], [3.548, 5.006, 16.111], [9.345, 7.388, 11.412], [8.864, 0.844, 15.96], [10.186, 6.636, 17.093], [7.498, 9.451, 15.241], [0.455, 5.143, 16.571], [1.59, 9.042, 17.959], [2.491, 7.455, 18.858], [0.053, 6.323, 13.879], [2.912, 4.219, 17.601], [3.938, 6.675, 16.432], [7.015, 2.383, 15.737], [5.311, 2.703, 15.445], [5.189, 3.004, 17.28], [7.941, 5.598, 15.717], [4.242, 1.802, 20.779], [3.872, 0.604, 17.323], [0.191, 2.414, 15.177], [0.588, 0.016, 16.918], [5.135, 8.526, 14.672]]}, "structure_after_r2SCAN": {"cell_angstrom": [10.5, 10.5, 30.0], "elements": "Si O Si O O O O O O Si O O Si O O O Si O O O Si O O O Si O O O O O Si O Si Si Si Si Si Si O O O O O Si Si O O O Si O O Si O Si Si O O Si O Si O O O O Si O O O O O Si O O O O Hf O O O O Hf O O Hf O Hf Hf O O O O O Hf O Hf O Hf O Hf Hf Hf O Hf O Hf O Hf O Hf O O Hf O O Hf O Hf O O O O O O Hf Hf Hf Hf O O O O Hf O O O O O O O O O Hf O O O Al O Al Al O Al Al O Al Al O O Al O O Al O O O O O Al O Al O Al O O O", "tags": "110101100111101110000000111110101111000111001001001010011001101110010001122221121222121211112112111212122211222112112211121112211222222211112212111111111111111111111111111111", "positions_angstrom": [[0.976, 1.703, 16.291], [9.993, 3.521, 11.929], [9.562, 9.841, 6.78], [6.604, 6.913, 15.162], [8.583, 8.67, 6.172], [5.015, 0.848, 15.706], [2.598, 1.484, 15.849], [3.155, 3.699, 8.335], [9.185, 4.072, 6.075], [2.699, 6.636, 11.027], [3.304, 9.868, 10.772], [1.926, 3.458, 12.712], [6.379, 7.709, 9.739], [2.905, 9.26, 8.068], [4.871, 8.198, 9.391], [5.786, 3.583, 10.101], [3.386, 8.826, 9.504], [1.441, 1.63, 7.771], [7.373, 2.01, 6.255], [2.531, 6.176, 7.785], [7.741, 3.559, 6.706], [5.068, 5.57, 8.065], [2.299, 7.861, 5.844], [6.284, 1.317, 8.526], [2.811, 9.191, 12.186], [1.351, 2.87, 10.095], [1.11, 8.96, 12.16], [4.794, 4.778, 12.274], [3.112, 10.146, 13.423], [8.574, 0.166, 7.797], [6.86, 8.415, 14.326], [7.752, 3.458, 8.362], [5.233, 7.703, 15.847], [6.89, 2.591, 9.43], [6.018, 4.786, 11.228], [8.38, 3.024, 11.959], [7.122, 0.737, 7.27], [2.515, 6.272, 6.167], [0.587, 4.054, 7.791], [2.274, 7.723, 9.91], [7.428, 4.354, 11.975], [3.559, 5.556, 10.193], [2.121, 0.061, 5.867], [1.067, 1.28, 6.202], [8.327, 8.594, 11.635], [4.037, 5.784, 5.69], [10.129, 0.573, 5.867], [0.724, 1.14, 12.039], [3.575, 5.255, 8.619], [0.416, 9.106, 7.292], [6.332, 6.246, 10.478], [7.108, 8.424, 6.871], [4.314, 2.377, 13.836], [5.492, 5.781, 6.504], [1.964, 9.177, 6.742], [10.394, 9.981, 14.114], [7.666, 8.06, 13.036], [1.657, 3.068, 8.507], [7.347, 8.009, 8.43], [0.927, 2.736, 11.65], [7.017, 8.81, 10.744], [6.373, 9.893, 6.712], [3.366, 7.634, 12.192], [1.379, 5.985, 11.597], [0.052, 10.263, 12.552], [0.985, 2.749, 5.493], [1.237, 5.369, 5.619], [7.936, 2.182, 10.618], [6.233, 7.219, 6.238], [6.572, 4.59, 6.178], [0.334, 4.105, 6.19], [9.146, 9.986, 11.81], [0.949, 5.115, 19.228], [2.409, 8.439, 22.536], [0.646, 3.506, 24.351], [4.158, 7.326, 22.823], [5.903, 5.919, 22.337], [0.629, 2.646, 17.604], [3.016, 1.677, 18.466], [7.662, 0.699, 24.288], [4.426, 8.492, 18.859], [4.154, 3.51, 24.35], [0.652, 0.697, 24.294], [4.151, 2.075, 22.825], [9.359, 6.949, 18.499], [0.658, 7.323, 22.83], [5.866, 0.511, 20.23], [7.649, 3.508, 24.347], [8.3, 9.624, 17.63], [6.496, 9.16, 19.695], [1.255, 9.943, 19.331], [7.668, 6.731, 20.47], [9.4, 4.658, 23.924], [5.836, 8.605, 17.088], [5.753, 5.708, 20.263], [2.396, 0.662, 22.34], [9.253, 2.162, 19.644], [3.814, 4.82, 20.09], [7.497, 7.94, 18.454], [2.4, 4.658, 23.925], [2.311, 0.758, 20.183], [5.901, 3.19, 22.53], [2.358, 6.302, 20.15], [4.15, 5.949, 24.291], [0.648, 2.072, 22.822], [4.164, 8.758, 24.351], [9.646, 9.539, 15.883], [0.62, 7.095, 20.788], [5.903, 4.659, 23.919], [7.657, 8.758, 24.349], [5.908, 8.442, 22.528], [9.589, 5.882, 20.185], [6.149, 3.98, 19.31], [9.401, 5.918, 22.344], [4.203, 3.283, 18.894], [0.637, 1.931, 20.599], [9.411, 9.911, 23.92], [9.411, 8.44, 22.536], [7.615, 1.62, 20.661], [7.957, 2.116, 18.054], [8.916, 7.264, 15.941], [0.662, 8.755, 24.357], [8.934, 4.403, 14.796], [7.094, 0.597, 16.666], [0.512, 4.632, 14.222], [7.653, 2.074, 22.818], [5.91, 9.908, 23.92], [9.041, 4.026, 19.823], [5.552, 0.749, 18.223], [5.905, 0.666, 22.337], [7.649, 5.951, 24.296], [7.657, 7.325, 22.824], [4.154, 0.699, 24.293], [2.399, 3.186, 22.539], [9.406, 0.665, 22.333], [2.394, 5.914, 22.341], [4.239, 7.225, 20.683], [3.366, 9.65, 17.411], [7.529, 5.076, 17.105], [0.627, 8.259, 16.784], [0.652, 5.947, 24.301], [2.409, 9.908, 23.925], [5.739, 6.802, 18.645], [9.4, 3.193, 22.531], [2.487, 4.897, 14.612], [3.645, 0.903, 14.46], [4.86, 4.466, 14.993], [8.772, 2.527, 14.913], [6.938, 3.568, 17.679], [4.037, 9.966, 20.181], [1.21, 4.294, 17.696], [0.242, 7.133, 12.207], [8.34, 2.115, 13.263], [3.698, 4.034, 13.444], [3.587, 5.171, 15.966], [9.378, 7.472, 11.227], [8.941, 0.99, 15.891], [10.258, 6.788, 16.949], [7.572, 9.602, 15.127], [0.494, 5.286, 16.43], [1.67, 9.222, 17.797], [2.568, 7.648, 18.702], [0.018, 6.439, 13.766], [2.967, 4.402, 17.466], [3.99, 6.842, 16.252], [7.072, 2.522, 15.636], [5.364, 2.815, 15.32], [5.228, 3.096, 17.157], [8.02, 5.732, 15.593], [4.304, 2.006, 20.637], [3.954, 0.802, 17.2], [0.257, 2.546, 15.051], [0.691, 0.162, 16.761], [5.238, 8.669, 14.505]]}, "run_times": ["melt and quench of 2 cells with the learned potential PET-MAD, 64 runs (174 atoms): 3,056 to 6,190 s each on 4 vCPUs (AMD EPYC).", "r²SCAN relaxation, 128 runs (174 atoms): 103 to 1,002 s each on 16 vCPUs (AMD EPYC, Intel Xeon).", "HSE06 single point, 4 runs (174 atoms): 357 to 930 s each on 16 vCPUs (AMD EPYC, Intel Xeon)."]}